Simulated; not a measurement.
{"what": "Modifying a surface, as before an etch: added HBr, on bare rutile SnO₂(110)", "coverage": "2 HBr molecules in the cell, which is 1.6 per nm², or 1/3 for each (1×1) cell of the unreconstructed face", "series": "The coverage changes, through 1, 2, 3, 4, 6 and 9 in the cell.", "method": "Plane-wave PAW DFT in our DFT code, with a smooth cutoff centred on 570 eV, a Γ-centred 2×2 mesh, a dipole correction, and Gaussian smearing of 0.02 eV, extrapolated to zero. Slabs and gases were relaxed in r²SCAN+rVV10. RPBE, rev-vdW-DF2 and HSE06 are single points on the r²SCAN+rVV10 structures and lattice, and of those only rev-vdW-DF2 has dispersion. The cell keeps the untreated lattice, so a modified layer can be strained. Energies have no zero-point, thermal or spin–orbit terms, and none is a barrier. Each slab's energy had a search for lower electronic states, spin-polarised ones included (a lighter one in HSE06). Each gas is the lowest of a few shapes, in each functional's own lowest spin, which needn't be the measured ground state.", "starting_surface": "Sn₄₈O₉₆, over 128.8 Å². The slab was cut from the bulk crystal, with 4 trilayers, of which the lowest 2 are held. Its back is bare and relaxed. Binding on this face changes with the number of layers. On the bare slab, split water is bound about 0.1 eV (6%) more weakly than with five or six.", "search": "Basin hopping with short anneals, on the learned potentials PET-MAD-XS and PET-MAD-S (1.6), which have no spin, tried 5,432 structures, with the added atoms on the surface, in its bonds and beneath it. The lowest structures with other added elements were also tried here, first on a learned potential. The surface's own atoms could move, but none was added or lost. A structure didn't count if a molecule had come off (but for a hydride that hydrogen bonds hold), if two like added atoms had bonded, if one lay among the held atoms, or if it stood over 6 Å above the starting top. DFT calculated 12 of them and relaxed 10, with PET-MAD-S choosing the optimiser's steps. The lowest in this cell needn't be the real surface's form, nor one that it can reach.", "known_errors": "This surface's values haven't been checked against measurements. On elemental metals, r²SCAN+rVV10 overbound 14 measured adatoms by a mean 12% of their bonds (0.41 eV), and RPBE erred by 5%. Against nine measured enthalpies of reactions among main-group gases, the bare electronic energies were off by a mean 2% (0.16 eV) in r²SCAN+rVV10, 8% in RPBE, 5% in rev-vdW-DF2 and 2% in HSE06. Against four of tungsten's fluorides, which also lack spin–orbit coupling, r²SCAN+rVV10 overbound by a mean 7% (0.9 eV). Removal energies haven't been checked against measurements, and aren't etch rates. They can jump by several eV between coverages, with how well the hole heals. Of about 1,600 whose remaining atoms another calculation also reached, a fifth were over 10% lower with the rest in its lowest known form. RPBE's removal energies can be far below the others'. In one test each on Si, TiN and HfO₂, relaxing the slabs in RPBE at its own volume raised them by 1, 5 and 19% (up to 0.65 eV), which closed under a fifth of that difference. A second search, twice as hard and from another seed, ended over 0.05 eV a cell above or below the first in 3 of 78 plain overlayers, and in 33 of 76 rebuilt layers. Those 33 differed by a median 3% of the mean reaction energy (0.04 eV), and four by over 10%. On the same structures and one k-point, VASP differed from our DFT code by a mean 0.7% in both 173 reaction energies (0.01 eV) and 100 removal energies (0.03 eV).", "lowest_structure_in_r²SCAN+rVV10": "The added atoms lie on the surface, and break none of its back bonds. Still whole: 0 of the 2 HBr.", "reaction_energies_eV (negative is downhill)": [{"reaction": "HBr(g) → HBr(surface, split or whole)", "mean_from_the_starting_surface": {"r²SCAN+rVV10": -2.65, "RPBE": -1.66, "rev-vdW-DF2": -2.28, "HSE06": -2.32}, "methods_on_its_sign": "they agree", "mean_from_1_to_2_in_the_cell": {"r²SCAN+rVV10": -2.69, "RPBE": -1.68, "rev-vdW-DF2": -2.3, "HSE06": -2.37}}], "taking_off_an_atom": {"about": "The energy to take one atom of the surface into the gas, alone or with ligands from within 5 Å. PET-MAD-S ranked up to 12 unlike atoms that have enough within that reach, mostly with only their own and the nearest others, and DFT relaxed what the easiest of those left behind. That had no further search, so each value is an upper bound on its reaction's energy in this cell. A lone atom was taken from a modified site. Bonds and moves are net changes, since a like atom can drop into the hole. Only these products were tried.", "from_this_surface": [{"leaves_as": "H₂O(g)", "its_unpaired_electrons_in_r²SCAN+rVV10": 0, "energy_eV": {"r²SCAN+rVV10": 4.94, "RPBE": 3.84, "rev-vdW-DF2": 4.35, "HSE06": 4.64}, "methods_on_the_sign": "they agree", "bonds_cut": {"Sn–O": 3, "O–H": 2}, "net_bonds_gained_by_the_rest": {"Sn–Br": 2}, "its_ligands": "It had none of its 2 ligands, and took 2 from other atoms.", "atoms_tried": 1, "largest_move_of_the_rest_Å": 2.11, "with_the_rest_in_its_lowest_known_form": {"about": "Another calculation reached a lower structure of the remaining atoms, as the surface with O replaced by 2 Br (1 in the cell). Getting there from this one may take several hops, which weren't calculated.", "energy_eV": {"r²SCAN+rVV10": 2.76, "RPBE": 1.79, "rev-vdW-DF2": 2.34, "HSE06": 2.46}}}]}, "the_modified_layer": {"about": "All in r²SCAN+rVV10, as means over each group. For the surface's own atoms, two numbers are the values before and after the modification. Bonds are judged by distance. A back bond joins two of the starting surface's atoms, other than H and terminal groups, and counts as broken once it's 25% longer or another atom has gone into it. ICOHP (more negative for a stronger covalent bond, and not a bond energy) and the bond order ICOBI come from our DFT code's own, still provisional projection, and compare only between bonds of the same elements. Bader's charges are left out where their basins are in doubt. Löwdin's depend on the projection, and show only trends.", "added_atoms": [{"atoms": "2 Br, bonded to 1 Sn", "height_over_those_Å": 2.54, "Bader_charge_e": -0.54, "Löwdin_charge_e": -0.31, "Br–Sn": {"length_Å": 2.549, "ICOHP_eV": -4.71, "ICOBI": 0.7}}, {"atoms": "2 H, bonded to 1 O", "height_over_those_Å": 0.73, "Bader_charge_e": 0.62, "Löwdin_charge_e": 0.42, "H–O": {"length_Å": 0.973, "ICOHP_eV": -9.07, "ICOBI": 0.76}}], "lowest_and_highest_added_atom_over_the_starting_top_Å": [0.71, 1.17], "mean_distance_to_the_nearest_like_added_atom_Å": {"Br": 6.71, "H": 6.69}, "the_surface's_atoms": [{"atoms": "2 O, bonded to 1 H of the added atoms", "rise_Å": -0.02, "Bader_charge_e": [-1.22, -1.27], "change_of_Löwdin_charge_e": 0.1, "back_bonds_an_atom": {"before": 2.0, "kept": 2.0}, "kept_back_bonds": {"to": "Sn", "length_Å": [1.978, 2.105], "ICOHP_eV": [-6.07, -4.17], "ICOBI": [0.688, 0.442]}}, {"atoms": "2 Sn, bonded to 1 Br of the added atoms", "rise_Å": 0.2, "Bader_charge_e": [2.53, 2.47], "change_of_Löwdin_charge_e": -0.18, "back_bonds_an_atom": {"before": 5.0, "kept": 5.0}, "kept_back_bonds": {"to": "O", "length_Å": [2.035, 2.086], "ICOHP_eV": [-5.0, -4.37], "ICOBI": [0.572, 0.47]}}], "broken_back_bonds_in_the_cell": 0}, "levels_eV": {"about": "The edges are the highest filled and lowest empty levels on the mesh, from the vacuum over the top face. The whole slab's are often states of its untreated back, so the upper half's take only levels with a third or more of their weight above about the starting slab's middle, and can jump by 1 eV or more as a level crosses that share. They are a thin slab's, which may be surface states, and aren't the bulk's ionisation energy or electron affinity.", "edges": {"r²SCAN+rVV10": {"before": {"whole_slab": [-7.85, -6.41], "upper_half": [-7.85, -6.41]}, "after": {"whole_slab": [-7.75, -6.26], "upper_half": [-7.86, -5.72]}}, "HSE06": {"before": {"whole_slab": [-8.66, -6.23], "upper_half": [-8.66, -6.23]}, "after": {"whole_slab": [-8.43, -6.05], "upper_half": [-8.43, -6.05]}}}, "rise_of_the_vacuum_level_over_the_held_atoms'_potential": {"r²SCAN+rVV10": -0.09, "RPBE": -0.04, "rev-vdW-DF2": -0.1, "HSE06": -0.12}}, "other_structures": {"others_that_r²SCAN+rVV10_relaxed_to_within_0.01_to_0.2_eV_a_cell": 2, "some_with_other_sites_or_bonds (which needn't be the next lowest)": [{"r²SCAN+rVV10_energy_above_this_one_eV_a_cell": 1.45, "added_atoms": "2 Br bonded to 1 Sn; 2 H bonded to 1 O. Broken bonds of the surface's own: 1."}]}, "structure": {"about": "Relaxed in r²SCAN+rVV10, in Cartesian Å, and without its 102 deepest atoms.", "cell": [[11.709, 0.0, 0.0], [4.018, 10.997, 0.0], [0.0, 0.0, 32.0]], "added": ["Br 8.46 10.23 16.06", "Br 12.29 4.73 16.06", "H 2.98 1.32 15.60", "H 10.85 6.81 15.59"], "others": ["O 13.09 9.13 14.87", "O 0.03 0.00 14.87", "O 5.23 3.64 14.87", "O 7.89 5.50 14.87", "O 10.48 7.33 14.86", "O 2.62 1.84 14.86", "Sn 14.41 10.08 13.75", "Sn 6.55 4.58 13.75", "O 5.34 6.31 13.63", "O 9.19 0.81 13.63", "O 3.91 8.36 13.59", "O 7.76 2.86 13.59", "Sn 11.85 8.30 13.59", "Sn 3.99 2.80 13.58", "Sn 9.11 6.38 13.58", "Sn 1.24 0.88 13.58", "O 2.77 4.48 13.52", "O 7.95 8.10 13.52", "O 10.63 9.98 13.52", "Sn 8.55 10.09 13.52", "O 11.79 2.60 13.51", "Sn 12.40 4.59 13.51", "O 13.02 6.58 13.45", "O 6.47 10.19 13.45", "O 5.16 1.08 13.45", "O 10.31 4.69 13.44", "Sn 5.93 8.24 13.29", "Sn 3.32 6.42 13.29", "Sn 7.17 0.92 13.29", "Sn 9.78 2.74 13.29", "O 2.60 1.86 12.31", "O 10.46 7.36 12.31", "O 13.14 9.22 12.23", "O 15.66 10.98 12.23", "O 5.28 3.72 12.23", "O 7.79 5.48 12.23", "O 8.56 10.08 11.42", "O 12.41 4.58 11.42", "O 3.35 6.43 11.31", "O 5.92 8.22 11.31", "O 7.20 0.93 11.31", "O 9.76 2.72 11.31"]}, "run_times": ["r²SCAN+rVV10 relaxation of the starting surface in our DFT code, with other functionals' single points (144 atoms): 1,096 s on 16 vCPUs (AMD EPYC).", "r²SCAN+rVV10 relaxations of a gas in our DFT code, with other functionals' single points, 2 runs (2 to 3 atoms): 320 to 800 s each on 8 vCPUs (AMD EPYC).", "relaxations with the treatment undone, on the learned potential PET-MAD-S (1.6): 28 s on 16 vCPUs (Intel Xeon 6975P-C).", "HSE06 single points in our DFT code, from r²SCAN+rVV10's states (144 atoms): 2,772 s on 32 vCPUs (AMD EPYC 9755).", "basin hopping on the learned potentials PET-MAD-XS and PET-MAD-S (1.6), 2 runs (148 atoms): 1,806 to 2,050 s each on 16 vCPUs (AMD EPYC).", "r²SCAN+rVV10 relaxations of a coverage's candidates in our DFT code, with other functionals' single points (148 atoms): 2,708 s on 16 vCPUs (AMD EPYC).", "relaxations with a learned potential, and not DFT (148 atoms): 2 s on one shared H100.", "r²SCAN+rVV10 relaxations of the surfaces that products leave behind, in our DFT code, with other functionals' single points (145 atoms): 1,702 s on 16 vCPUs (AMD EPYC).", "HSE06 single points in our DFT code, from r²SCAN+rVV10's states (148 atoms): 92 s on one H100."]}